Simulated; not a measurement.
{"formula": "C12H10Br2HgN2", "space_group": "P-1", "property": "orbital make-up of the electronic states", "method": {"name": "r²SCAN+rVV10, with Löwdin's projections of the states", "program": "our DFT code", "known_error": "In our tests on 61 crystals, our DFT code and VASP agreed within 0.05 eV on a centre and 1 point on a share nine times in ten, but another choice of orbitals often changes a share by 10 to 60% of itself, and typically moves a centre by 0.1 eV, or by 0.3 for an early metal's d and 0.7 for a metal's p."}, "notes": ["Our DFT code projects the states on free atoms' orbitals, made orthogonal by Löwdin's method, and our own script averages over energy, so counts and shares are approximate.", "A shell's centre is the mean energy of the middle 80% of its filled states, over all its element's atoms, and its marks are the means around their 10% and 90% points. Its count includes its share of the bonds, so a formally empty shell has one too.", "What a shell has below the lowest energy that is counted, as in the 2s bands of N, O and F, is left out, so its count can be short.", "Energies are from the valence-band top, and states are counted down to −12 eV, or −17 for Hg 5d. A shell may have gaps between its marks, so its centre is a mean and needn't be a level. Weight in a distant band can pull a mark far out, and the centre too.", "The shares of the highest filled and the lowest empty state are means over any states that are degenerate with them. Those within 0.3 eV can differ, since a flatter band nearby can outweigh that state.", "The rest of the states lies in shells that aren't named, such as most elements' outer s, or in no orbital, as between the atoms. Most metals' empty p shells aren't projected on, so their neighbours' counts and shares take in part of that weight.", "These states are calculated without spin–orbit coupling, which would split Br 4p and Hg 5d.", "The remaining notes are on the crystal's structure and ground state.", "In a crystal of molecules, the gap in r²SCAN+rVV10 was typically 35 to 45% narrower than by G₀W₀ in our tests."], "values": {"filled_shells": {"N 2p": {"electrons_per_atom": 3.6, "centre_eV": -4.51, "lower_mark_eV": -9.6, "upper_mark_eV": -1.0}, "H 1s": {"electrons_per_atom": 0.7, "centre_eV": -5.73, "lower_mark_eV": -9.9, "upper_mark_eV": -2.8}, "Hg 5d": {"electrons_per_atom": 10.0, "centre_eV": -5.27, "lower_mark_eV": -5.9, "upper_mark_eV": -3.5}, "C 2p": {"electrons_per_atom": 2.8, "centre_eV": -4.8, "lower_mark_eV": -9.6, "upper_mark_eV": -1.0}, "Br 4p": {"electrons_per_atom": 5.6, "centre_eV": -0.97, "lower_mark_eV": -3.2, "upper_mark_eV": -0.3}}, "shares_within_0.3_eV_of_the_valence_band_top_percent": {"C 2p": 46, "Br 4p": 43, "N 2p": 6, "Hg 5d": 3, "the rest": 1}, "shares_within_0.3_eV_of_the_conduction_band_bottom_percent": {"C 2p": 66, "N 2p": 29, "Br 4p": 1, "the rest": 3}, "shares_of_the_highest_filled_state_percent": {"C 2p": 75, "Br 4p": 14, "N 2p": 9, "Hg 5d": 1, "the rest": 1}, "shares_of_the_lowest_empty_state_percent": {"C 2p": 67, "N 2p": 28, "Br 4p": 1, "the rest": 4}}, "structure": {"cell": {"a": 7.873, "b": 8.787, "c": 10.069, "alpha": 107.06, "beta": 101.91, "gamma": 99.59}, "sites": [["N", "2i", 0.1939, 0.2297, 0.1068], ["N", "2i", 0.2918, 0.0128, 0.8894], ["H", "2i", 0.066, 0.37, 0.4083], ["H", "2i", 0.0991, 0.0963, 0.422], ["H", "2i", 0.1295, 0.4466, 0.2016], ["H", "2i", 0.1881, 0.9077, 0.2225], ["H", "2i", 0.2551, 0.848, 0.9999], ["H", "2i", 0.3143, 0.073, 0.6566], ["H", "2i", 0.3492, 0.7052, 0.858], ["H", "2i", 0.3659, 0.8858, 0.438], ["H", "2i", 0.3988, 0.5238, 0.6439], ["H", "2i", 0.4093, 0.6133, 0.4308], ["Hg", "2i", 0.2793, 0.3039, 0.9216], ["C", "2i", 0.1077, 0.2855, 0.3264], ["C", "2i", 0.1261, 0.1336, 0.3334], ["C", "2i", 0.1427, 0.329, 0.2107], ["C", "2i", 0.176, 0.0291, 0.2235], ["C", "2i", 0.2093, 0.0812, 0.1113], ["C", "2i", 0.256, 0.97, 0.9935], ["C", "2i", 0.3287, 0.9033, 0.7721], ["C", "2i", 0.3351, 0.9531, 0.653], ["C", "2i", 0.3536, 0.7477, 0.7677], ["C", "2i", 0.3639, 0.8484, 0.5311], ["C", "2i", 0.3831, 0.6446, 0.6458], ["C", "2i", 0.3883, 0.6943, 0.5271], ["Br", "2i", 0.0628, 0.3157, 0.6994], ["Br", "2i", 0.3873, 0.6356, 0.1228]], "relaxed_in": "r²SCAN+rVV10", "starting_structure": "a measured one from the Crystallography Open Database"}, "ground_state": {"method": "r²SCAN+rVV10", "program": "our DFT code", "energy_above_hull_meV_per_atom": 246, "magnetic_order": "none"}, "run_times": {"this_property": ["Our DFT code, r²SCAN+rVV10 single point with density of states (54 atoms, 36 k-points, 336-point k-mesh for the density of states): 3.1 min on 16 vCPUs (Intel Xeon)."]}}